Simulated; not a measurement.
{"formula": "Ca2As2O7", "space_group": "C2/m", "property": "thermal expansion", "method": {"name": "harmonic phonons by finite displacements in r²SCAN", "program": "Our DFT code for the forces and phonopy 4.13 for the interpolation, with our own scripts for the force constants and sums", "known_error": "In our tests of r²SCAN, 11 of 136 crystals with a measured structure had an imaginary mode, and in 7 crystals whose lowest mode was at 20i to 73i cm⁻¹, VASP's lay within 9 cm⁻¹ of it."}, "notes": ["Wavevectors q are in the reciprocal axes of the conventional cell. After ≡ comes the shortest equivalent one.", "The remaining notes are on the crystal's structure and ground state.", "A real form can lie above another if it is made at high pressure or temperature. DFT can also misrank two forms, as r²SCAN puts rutile above anatase, and hcp Co above bcc.", "The gap in r²SCAN is typically 20 to 30% too narrow, by our tests."], "caution": "Some of these results are doubtful; see the notes after them.", "values": {"mean_linear_expansion_at_300_K_1e-6_per_K": null}, "structure": {"cell": {"a": 7.064, "b": 9.321, "c": 4.909, "beta": 101.5}, "sites": [["Ca", "4g", 0, 0.3067, 0], ["As", "4i", 0.226, 0, 0.4092], ["O", "2c", 0, 0, 0.5], ["O", "4i", 0.381, 0, 0.7135], ["O", "8j", 0.2341, 0.1494, 0.2237]], "relaxed_in": "r²SCAN", "starting_structure": "a calculated one from the Materials Project"}, "ground_state": {"method": "r²SCAN", "program": "our DFT code", "energy_above_hull_meV_per_atom": 9, "magnetic_order": "none"}, "notes_on_the_results": {"notes": ["No expansion was calculated, since the quasi-harmonic approximation needs every phonon to be real.", "There are imaginary modes at 6 of the 6 wavevectors that were calculated. The lowest calculated mode is 78i cm⁻¹ at q = (1, 0, 1/2) ≡ (0, 1, 1/2). It has 85% of its kinetic energy on O and 11% on Ca. O moves furthest. So the crystal would distort at 0 K, unless zero-point motion prevents it. Heat can make such a structure stable, which harmonic phonons can't show.", "The remaining notes are on the crystal's structure and ground state.", "The crystal lies 9 meV per atom above another structure of this formula, one built by analogy with a form of Ca₂V₂O₇, in space group P-1."]}, "run_times": {"this_property": ["Our DFT code, r²SCAN single point, 23 runs (11 atoms, 96 k-points): 16 to 24 s each on 4 vCPUs (AMD EPYC), summing to 8.1 min.", "Our DFT code, r²SCAN single point, 67 runs (22 atoms, 48 k-points): 9 to 18 s each on 16 vCPUs (AMD EPYC), summing to 14 min.", "Our DFT code, r²SCAN DFPT permittivity and Born charges with their ground state (11 atoms, 60 k-points, further k-points of its own for the field's response): 10 s on 16 vCPUs (AMD EPYC).", "phonopy, phonon spectrum and thermal properties from given force constants (11 atoms): 10 s on 4 vCPUs (Intel Xeon).", "phonopy, phonon density of states from given force constants (11 atoms): 4 s on 4 vCPUs (Intel Xeon).", "Together these used 4.3 vCPU-hours."]}}